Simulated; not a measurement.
{"subject": "A step of wet etching: the Ge–Si bond of GeHF₂–SiH₃, attacked in water by OH⁻, with 3 further water molecules", "context": "The cluster is a free molecule that stands for one site of SiGe, with no lattice to hold it. The etchant is met in TMAH, KOH and ammonia baths. Clusters and etchants are crossed systematically, so this needn't be a workable etch, and one step's rate isn't a film's etch rate.", "cluster_smiles": "[F][GeH:1]([F])[SiH3:2]", "etchant_smiles": "[OH-:3]", "numbered_atoms": "1 is the centre, 2 leaves it, and 3 or an atom like it attacks. Protons on N, O, S and halogens are free to move, so the names are of the starting forms.", "total_charge": -1, "method": {"search": "A learned potential (OrbMol-v2), with a correction for the solvent that we fitted to DFT, searched at random for the complexes, intermediates and saddles, with protons passing directly or by way of the other molecules. It kept only paths on which the named etchant breaks the named bond, though a water may bind the centre too, and which leave the cluster's other bonds whole. So an attack by another of the molecules, on another bond or on a capping group may be faster. Most of that search ran on a quicker network that we taught to copy the potential, which then refined the lowest. All structures are closed shells, so no path by way of radicals, or of the solid's own electrons and holes, was searched.", "structures_and_vibrations": "B3LYP-D4 in PySCF, in a C-PCM continuum of water with SMD's radii (but at least 2 Å for metals), then converged the lowest candidates, followed each saddle downhill to both its ends by relaxations in short steps, and gave the vibrations, by differences of its forces. Its basis is def2-SVP on H to F, and def2-TZVP on heavier atoms without the main groups' f functions, with diffuse functions on N, chalcogens and halogens. Every structure, vibration and energy here is from DFT or beyond. ", "energies": "Final energies are single points by PySCF, in the def2-TZVPD basis with density fitting, in SMD's continuum of water at 25 °C, with SMD18's radii for Br and I and at least 2 Å for each metal. Elements past Kr have def2's scalar-relativistic core potentials, and there is no other relativity, no spin–orbit coupling and no counterpoise correction. The second continuum is C-PCM, with 1.2 times the van der Waals radii (1.32 Å for H, and at least 2.4 Å for metals) and no surface tensions. The values in a vacuum are on the same structures. There most ions with two or more negative charges don't bind their last electrons, which only the basis holds in. CCSD(T) is a composite estimate of its basis limit in a vacuum, with ωB97M-V's solvation energy added: Hartree–Fock in quadruple zeta, MP2's correlation extrapolated from triple and quadruple zeta (both by PySCF), and Psi4's DLPNO-CCSD(T) less its local MP2 in triple zeta, with its normal cut-offs, but for a tight one on pairs and looser ones on triples. The bases are jun-cc-pV(n+d)Z for H, B to F and Al to Cl, cc-pwCVnZ for the d block, and aug-cc-pwCVnZ less its highest diffuse shell for the heavier p block, with core potentials from Cu on. The d block's outer cores and the heavier p block's d shells are correlated, and other cores are frozen. On 14 small reactions of ours, the local approximation was 0.014 eV (0.6% of their mean size) from canonical CCSD(T) on average, and at most 0.04 eV (3%), and bound every complex a little too weakly.", "charges_and_bond_orders": "Charges, Wiberg's bond orders (both in intrinsic atomic orbitals) and frontier levels are ωB97M-V's in SMD. Atoms are numbered by their lines in that point's own structure, and angles are in degrees.", "free_energies": "A free energy adds to each method's energy the zero-point and thermal terms of a rigid rotor and harmonic oscillator, with Grimme's free-rotor entropy for soft modes, at 1 mol/L. Each state is the lowest arrangement that was found for it, with no symmetry number or entropy of conformers, so values are for one bond. Changes of conformer and of hydrogen bonds, the moves of protons away from an intermediate's centre or within the reactants' and products' complexes, and a metal's uptake of water are all taken to be fast.", "barriers_and_rates": "The barrier is the largest rise in free energy along the path, from the separate reactants, their complex, or any intermediate that is reached before that rise's top. B3LYP-D4, with estimated thermal terms, judges which minima off the path are so reached. But where such a minimum seemed deep enough to raise the barrier, and its way in lay within about 30 kJ/mol of that top, ωB97M-V at 25 °C settles it for all methods. Every method's barrier is along the path that is lowest by ωB97M-V, which needn't be its own lowest. Rates are Eyring's, with no tunnelling or recrossing. The continuum is that of pure water at 25 °C at every temperature, which is a rough stand-in for a hot or concentrated bath, and its own entropy is counted in the energy. Bringing molecules together costs a gas's entropy here, so a barrier from the separate reactants probably grows too fast with temperature, by roughly 15 kJ/mol in 100 K, and these rates give no reliable activation energy."}, "known_errors": "These calculations missed their check against measurements, in every method. On 31 measured rates of molecules in water, ωB97M-V's barriers are 13 kJ/mol (17%) off on average, which is over a hundredfold in rate. It orders 49 of 53 clearly different pairs of molecules' rates rightly, but its differences are about as far off as the measured ones are large. Against 19 etch rates of Si, Ge and their compounds, each taken as one site's barrier, it's 27 kJ/mol (30%) off, and orders only 16 of 21 clear pairs rightly, so it doesn't predict selectivities. Its 22 activation energies are 30 kJ/mol (51%) too low on average. No molecule tested an oxidation, fluoride's attack on Si, or any bond of Si or Ge but Si–O, and nothing tested HfO₂, ZrO₂, a low-k film or any III–V compound but AlN. For bonds of Ge, ωB97M-V rightly makes SiGe slower than Si in TMAH, but with a barrier 40 kJ/mol (46%) too high. That of Ge in H₂O₂ is 57 (83%) too high, which wrongly makes it slower than Si there, though it really etches far faster. Water's own path also runs in such a bath, so a barrier above water's doesn't mean that this etchant slows the step. In our own tests, three new searches in place of the one, with an earlier and less thorough way of following them up, moved 102 barriers by 4 kJ/mol (6%) on average, 13 of them by over 10, and by at most 26. Converging and vibrating the structures again in a triple-zeta basis on every atom moved 21 smaller cases' barriers by 1.2 kJ/mol (1.4%) on average, and by at most 4. The forces leave out the grid's response. Adding it, on a finer grid, moved 34 structures' free energies by 0.3 kJ/mol on average (0.4% of a typical barrier), and by at most 3.", "separate_reactants": {"about": "The zero of every level is the cluster alone at 1 mol/L, and the etchant together with its waters at 1 mol/L, each in the continuum.", "cluster": {"centre": "Ge2", "centre's_charge": 1.15, "centre's_neighbours": [{"atoms": "Ge2–Si4", "group": "SiH₃, which leaves", "length_ang": 2.399, "bond_order": 0.94, "charge": 0.45}, {"atoms": "Ge2–F1", "group": "F", "length_ang": 1.792, "bond_order": 0.61, "charge": -0.59, "hydrogen_bonds_accepted": 0, "angle_from_the_leaving_atom": 108}, {"atoms": "Ge2–F3", "group": "F", "length_ang": 1.792, "bond_order": 0.61, "charge": -0.59, "hydrogen_bonds_accepted": 0, "angle_from_the_leaving_atom": 108}, {"atoms": "Ge2–H5", "group": "H", "length_ang": 1.532, "bond_order": 0.91, "charge": -0.08, "angle_from_the_leaving_atom": 128}], "highest_filled_eV": -10.631, "lowest_empty_eV": 1.048}, "etchant_with_its_waters": {"molecules": "OH⁻ + 3 H₂O", "highest_filled_eV": -9.85}}, "mechanism": "associative: the centre takes a new group, and the bond breaks afterwards", "lowest_path_found": [{"point": "the reactants' complex", "molecules": "GeSiH₄F₂ + OH⁻ + 3 H₂O", "free_energy_at_25_C_kJ_per_mol": {"ωB97M-V": 31.5, "PBE0-D3(BJ)": 34.3, "r²SCAN-D4": 30.6, "LC-ωPBE-D3(BJ)": 35.6, "CCSD(T)": 35.1, "ωB97M-V in C-PCM": 32.4}, "energy_without_thermal_terms_by_ωB97M-V_kJ_per_mol": -27.6, "centre": "Ge2", "centre's_charge": 1.13, "centre's_neighbours": [{"atoms": "Ge2–Si4", "group": "SiH₃, which leaves", "length_ang": 2.391, "bond_order": 0.94, "charge": 0.46}, {"atoms": "Ge2–F1", "group": "F", "length_ang": 1.8, "bond_order": 0.61, "charge": -0.6, "hydrogen_bonds_accepted": 0, "angle_from_the_leaving_atom": 107}, {"atoms": "Ge2–F3", "group": "F", "length_ang": 1.805, "bond_order": 0.59, "charge": -0.58, "hydrogen_bonds_accepted": 1, "angle_from_the_leaving_atom": 107}, {"atoms": "Ge2–H9", "group": "H", "length_ang": 1.528, "bond_order": 0.91, "charge": -0.08, "angle_from_the_leaving_atom": 132}], "imaginary_modes_counted_as_real_per_cm": ["22i"]}, {"point": "held point 1", "what": "No lower saddle was found for this part, in which Ge2–O5 forms. In its place this is the structure relaxed with Ge2–O5 held apart, from which DFT falls to the bonded side when it's let go.", "force_left_on_that_bond_eV_per_ang": 0.1, "free_energy_at_25_C_kJ_per_mol": {"ωB97M-V": 30.6, "PBE0-D3(BJ)": 32.6, "r²SCAN-D4": 28.8, "LC-ωPBE-D3(BJ)": 33.5, "CCSD(T)": 32.2, "ωB97M-V in C-PCM": 34.4}, "energy_without_thermal_terms_by_ωB97M-V_kJ_per_mol": -26.2, "note": "By ωB97M-V, with the thermal terms, it lies under a neighbouring minimum, and so is no barrier from that side.", "centre": "Ge2", "centre's_charge": 1.12, "centre's_neighbours": [{"atoms": "Ge2–Si4", "group": "SiH₃, which leaves", "length_ang": 2.396, "bond_order": 0.94, "charge": 0.45}, {"atoms": "Ge2–F1", "group": "F", "length_ang": 1.795, "bond_order": 0.61, "charge": -0.59, "hydrogen_bonds_accepted": 0, "angle_from_the_leaving_atom": 108}, {"atoms": "Ge2–F3", "group": "F", "length_ang": 1.8, "bond_order": 0.6, "charge": -0.58, "hydrogen_bonds_accepted": 1, "angle_from_the_leaving_atom": 108}, {"atoms": "Ge2–O5", "group": "OH", "length_ang": 3.457, "bond_order": 0, "charge": -0.93, "hydrogen_bonds_accepted": 3, "angle_from_the_leaving_atom": 67}, {"atoms": "Ge2–H9", "group": "H", "length_ang": 1.531, "bond_order": 0.91, "charge": -0.08, "angle_from_the_leaving_atom": 130}], "other_imaginary_modes_counted_as_real_per_cm": ["26i"]}, {"point": "intermediate 1", "what": "an adduct", "molecules": "GeSiH₅OF₂⁻ + 3 H₂O", "free_energy_at_25_C_kJ_per_mol": {"ωB97M-V": -49.7, "PBE0-D3(BJ)": -42.0, "r²SCAN-D4": -49.1, "LC-ωPBE-D3(BJ)": -45.3, "CCSD(T)": -42.1, "ωB97M-V in C-PCM": -49.2}, "energy_without_thermal_terms_by_ωB97M-V_kJ_per_mol": -123.8, "centre": "Ge2", "centre's_charge": 1.08, "centre's_neighbours": [{"atoms": "Ge2–Si4", "group": "SiH₃, which leaves", "length_ang": 2.392, "bond_order": 0.94, "charge": 0.4}, {"atoms": "Ge2–F1", "group": "F", "length_ang": 1.939, "bond_order": 0.41, "charge": -0.66, "hydrogen_bonds_accepted": 1, "angle_from_the_leaving_atom": 94}, {"atoms": "Ge2–F3", "group": "F", "length_ang": 1.993, "bond_order": 0.37, "charge": -0.66, "hydrogen_bonds_accepted": 1, "angle_from_the_leaving_atom": 89}, {"atoms": "Ge2–O7", "group": "OH", "length_ang": 1.839, "bond_order": 0.69, "charge": -0.85, "hydrogen_bonds_accepted": 1, "angle_from_the_leaving_atom": 117}, {"atoms": "Ge2–H9", "group": "H", "length_ang": 1.535, "bond_order": 0.9, "charge": -0.12, "angle_from_the_leaving_atom": 128}]}, {"point": "held point 2", "what": "No lower saddle was found for this part, in which Ge2–Si4 breaks. In its place this is the structure relaxed with Ge2–Si4 held apart, from which DFT falls to the bonded side when it's let go.", "force_left_on_that_bond_eV_per_ang": 0.03, "free_energy_at_25_C_kJ_per_mol": {"ωB97M-V": 81.8, "PBE0-D3(BJ)": 83.7, "r²SCAN-D4": 80.3, "LC-ωPBE-D3(BJ)": 98.7, "CCSD(T)": 87.2, "ωB97M-V in C-PCM": 74.5}, "energy_without_thermal_terms_by_ωB97M-V_kJ_per_mol": 21.8, "centre": "Ge2", "centre's_charge": 1.61, "centre's_neighbours": [{"atoms": "Ge2–Si4", "group": "SiH₃, which leaves", "length_ang": 3.909, "bond_order": 0.04, "charge": -0.31}, {"atoms": "Ge2–F1", "group": "F", "length_ang": 1.768, "bond_order": 0.62, "charge": -0.58, "hydrogen_bonds_accepted": 0, "angle_from_the_leaving_atom": 79}, {"atoms": "Ge2–F3", "group": "F", "length_ang": 1.767, "bond_order": 0.63, "charge": -0.58, "hydrogen_bonds_accepted": 0, "angle_from_the_leaving_atom": 164}, {"atoms": "Ge2–O6", "group": "OH", "length_ang": 1.753, "bond_order": 0.84, "charge": -0.86, "hydrogen_bonds_accepted": 1, "angle_from_the_leaving_atom": 93}, {"atoms": "Ge2–H9", "group": "H", "length_ang": 1.514, "bond_order": 0.88, "charge": -0.07, "angle_from_the_leaving_atom": 57}]}, {"point": "intermediate 2", "what": "an intermediate with the bond broken and a new group on the centre", "molecules": "GeH₂OF₂ + SiH₃⁻ + 3 H₂O", "free_energy_at_25_C_kJ_per_mol": {"ωB97M-V": 78.5, "PBE0-D3(BJ)": 79.0, "r²SCAN-D4": 73.5, "LC-ωPBE-D3(BJ)": 93.4, "CCSD(T)": 82.2, "ωB97M-V in C-PCM": 76.2}, "energy_without_thermal_terms_by_ωB97M-V_kJ_per_mol": 20.5, "centre": "Ge2", "centre's_charge": 1.61, "centre's_neighbours": [{"atoms": "Ge2–Si4", "group": "SiH₃, which leaves", "length_ang": 4.311, "bond_order": 0, "charge": -0.23}, {"atoms": "Ge2–F1", "group": "F", "length_ang": 1.774, "bond_order": 0.61, "charge": -0.57, "hydrogen_bonds_accepted": 1, "angle_from_the_leaving_atom": 129}, {"atoms": "Ge2–F3", "group": "F", "length_ang": 1.768, "bond_order": 0.63, "charge": -0.58, "hydrogen_bonds_accepted": 0, "angle_from_the_leaving_atom": 124}, {"atoms": "Ge2–O6", "group": "OH", "length_ang": 1.75, "bond_order": 0.85, "charge": -0.85, "hydrogen_bonds_accepted": 1, "angle_from_the_leaving_atom": 41}, {"atoms": "Ge2–H9", "group": "H", "length_ang": 1.514, "bond_order": 0.89, "charge": -0.07, "angle_from_the_leaving_atom": 82}]}, {"point": "saddle 1", "what": "Between the two ends of its descents, H14 moves from O6 to Si4.", "unstable_mode_per_cm": "683i", "that_mode_mostly_changes": ["Si4–H14", "O6–H14"], "free_energy_at_25_C_kJ_per_mol": {"ωB97M-V": 77.1, "PBE0-D3(BJ)": 75.4, "r²SCAN-D4": 66.2, "LC-ωPBE-D3(BJ)": 89.8, "CCSD(T)": 80.5, "ωB97M-V in C-PCM": 73.5}, "energy_without_thermal_terms_by_ωB97M-V_kJ_per_mol": 27.2, "note": "By ωB97M-V, with the thermal terms, it lies under a neighbouring minimum, and so is no barrier from that side.", "centre": "Ge2", "centre's_charge": 1.59, "centre's_neighbours": [{"atoms": "Ge2–Si4", "group": "SiH₃, which leaves", "length_ang": 4.215, "bond_order": 0, "charge": -0.1}, {"atoms": "Ge2–F1", "group": "F", "length_ang": 1.782, "bond_order": 0.6, "charge": -0.57, "hydrogen_bonds_accepted": 1, "angle_from_the_leaving_atom": 132}, {"atoms": "Ge2–F3", "group": "F", "length_ang": 1.775, "bond_order": 0.62, "charge": -0.59, "hydrogen_bonds_accepted": 0, "angle_from_the_leaving_atom": 122}, {"atoms": "Ge2–O6", "group": "OH", "length_ang": 1.737, "bond_order": 0.9, "charge": -0.89, "hydrogen_bonds_accepted": 1, "angle_from_the_leaving_atom": 40}, {"atoms": "Ge2–H9", "group": "H", "length_ang": 1.516, "bond_order": 0.88, "charge": -0.08, "angle_from_the_leaving_atom": 83}], "other_changing_bonds": [{"atoms": "Si4–H14", "length_ang": 1.951, "bond_order": 0.43}, {"atoms": "O6–H14", "length_ang": 1.146, "bond_order": 0.48}]}, {"point": "the products' complex", "molecules": "GeH₃O₂F₂⁻ + SiH₄ + 2 H₂O", "free_energy_at_25_C_kJ_per_mol": {"ωB97M-V": -83.3, "PBE0-D3(BJ)": -61.6, "r²SCAN-D4": -79.1, "LC-ωPBE-D3(BJ)": -73.5, "CCSD(T)": -72.5, "ωB97M-V in C-PCM": -92.1}, "energy_without_thermal_terms_by_ωB97M-V_kJ_per_mol": -147.5, "centre": "Ge2", "centre's_charge": 1.54, "centre's_neighbours": [{"atoms": "Ge2–Si4", "group": "SiH₄, which leaves", "length_ang": 4.675, "bond_order": 0, "charge": 0.57}, {"atoms": "Ge2–F1", "group": "F", "length_ang": 1.906, "bond_order": 0.44, "charge": -0.68, "hydrogen_bonds_accepted": 0}, {"atoms": "Ge2–F3", "group": "F", "length_ang": 1.871, "bond_order": 0.47, "charge": -0.67, "hydrogen_bonds_accepted": 0}, {"atoms": "Ge2–O5", "group": "OH", "length_ang": 1.817, "bond_order": 0.7, "charge": -0.85, "hydrogen_bonds_accepted": 1}, {"atoms": "Ge2–O8", "group": "OH", "length_ang": 1.821, "bond_order": 0.69, "charge": -0.85, "hydrogen_bonds_accepted": 1}, {"atoms": "Ge2–H9", "group": "H", "length_ang": 1.528, "bond_order": 0.86, "charge": -0.14}]}], "barrier": {"at_25_C_kJ_per_mol": {"ωB97M-V": 131.6, "PBE0-D3(BJ)": 125.7, "r²SCAN-D4": 129.4, "LC-ωPBE-D3(BJ)": 144.1, "CCSD(T)": 129.3, "ωB97M-V in C-PCM": 125.4}, "range_over_the_methods_kJ_per_mol": 18.7, "that_range_as_percent_of_ωB97M-V's_barrier": 14, "by_ωB97M-V_it_runs": "from intermediate 1 to held point 2", "its_parts_by_ωB97M-V_kJ_per_mol": {"energy_in_a_vacuum": 134.9, "the_continuum": 10.6, "zero_point_energy": -10.5, "thermal_enthalpy": -0.8, "minus_T_times_entropy": -2.6}, "the_same_rise_by_the_structures'_B3LYP-D4_kJ_per_mol": 146.7}, "rates": [{"celsius": 25, "barrier_by_ωB97M-V_kJ_per_mol": 131.6, "log10_of_the_rate_per_second_with_1_mol_per_L_of_etchant": {"ωB97M-V": -10.3, "PBE0-D3(BJ)": -9.2, "r²SCAN-D4": -9.9, "LC-ωPBE-D3(BJ)": -12.4, "CCSD(T)": -9.9, "ωB97M-V in C-PCM": -9.2}, "log10_of_the_dilute_rate_constant_from_the_separate_reactants_by_ωB97M-V_L_per_mol_s": -1.5}, {"celsius": 80, "barrier_by_ωB97M-V_kJ_per_mol": 131.3, "log10_of_the_rate_per_second_with_1_mol_per_L_of_etchant": {"ωB97M-V": -6.6, "PBE0-D3(BJ)": -5.7, "r²SCAN-D4": -6.2, "LC-ωPBE-D3(BJ)": -8.4, "CCSD(T)": -6.2, "ωB97M-V in C-PCM": -5.6}}], "net_reaction": {"about": "That bond's reaction with the neutral reagent, between separate molecules in the continuum with no explicit water, each at 1 mol/L but for water, which is pure. Against eight measured equilibria, ωB97M-V's net reactions are 28 kJ/mol (109%) too favourable for the four in which HF replaces a borate's OH, and 6 (47%) off on average for the rest.", "smiles": "O + [F][GeH]([F])[SiH3] >> [OH][GeH]([F])[F] + [SiH4]", "free_energy_at_25_C_kJ_per_mol": {"ωB97M-V": -33.4, "PBE0-D3(BJ)": -20.8, "r²SCAN-D4": -32.7, "LC-ωPBE-D3(BJ)": -27.2, "CCSD(T)": -30.5, "ωB97M-V in C-PCM": -31.9}, "energy_without_thermal_terms_by_ωB97M-V_kJ_per_mol": -16.5}, "other_saddles_or_held_points": {"about": "These are the structures' own B3LYP-D4 energies, with no thermal terms, above the reactants' complex. None is on the paths above.", "list": [{"between": ["intermediate 1", "an adduct"], "is_a_saddle": true, "energy_kJ_per_mol": -2.2, "changing_bonds_ang": ["Ge–O 2.79"]}, {"between": ["the products' complex", "an intermediate with the bond broken and a new group on the centre"], "is_a_saddle": true, "energy_kJ_per_mol": 69.0, "changing_bonds_ang": ["Si–H 1.94", "O–H 1.16"]}, {"between": ["intermediate 2", "an intermediate with the bond broken and a new group on the centre"], "is_a_saddle": false, "energy_kJ_per_mol": 73.4, "changing_bonds_ang": ["Ge–O 3.46"]}, {"between": ["an intermediate with the bond broken and a new group on the centre", "an adduct"], "is_a_saddle": true, "energy_kJ_per_mol": 78.1, "changing_bonds_ang": ["Ge–Si 3.35"]}]}, "starts_in_the_search": 7433, "doubts": ["Some of these results are doubtful; see the notes after them."], "series": ["Ge–SiH₃, with H or F on the centre, in which what changes is the number of F groups on the centre", "GeHF₂–SiH₃ with each etchant"], "structures_ang": {"the separate cluster": ["F -2.261 0.226 0.529", "Ge -0.647 0.895 0.132", "F -0.197 1.539 1.743", "Si 0.812 -0.946 -0.356", "H -0.934 2.135 -0.721", "H 2.183 -0.404 -0.483", "H 0.347 -1.556 -1.623", "H 0.698 -1.888 0.780"], "the reactants' complex": ["F -3.081 -1.221 1.445", "Ge -1.543 -0.653 0.702", "F -0.925 0.319 2.091", "Si -2.126 0.884 -1.033", "O 0.185 -0.990 -1.877", "O 2.009 0.090 -0.399", "O 1.167 2.104 1.058", "O 2.276 -1.564 1.612", "H -0.666 -1.905 0.700", "H -2.635 0.113 -2.187", "H -0.951 1.712 -1.368", "H -3.207 1.730 -0.466", "H 0.180 -0.527 -2.726", "H 1.376 -1.874 1.787", "H 2.856 0.228 -0.846", "H 0.938 -0.550 -1.340", "H 1.523 1.356 0.474", "H 2.180 -0.932 0.822", "H 0.444 1.681 1.549"], "held point 1": ["F 2.600 -0.766 2.889", "Ge 1.604 -0.293 1.473", "F 2.927 0.325 0.419", "Si 0.741 -2.295 0.478", "O -0.821 0.326 -0.912", "O -2.426 2.060 -2.046", "O -2.150 0.431 1.336", "O 1.369 1.438 -1.838", "H 0.863 0.965 1.933", "H -0.691 -2.412 0.820", "H 1.516 -3.413 1.067", "H 0.971 -2.212 -0.980", "H -0.964 -0.521 -1.356", "H -1.821 1.373 -1.606", "H -3.225 2.072 -1.499", "H -1.496 0.408 2.049", "H -1.606 0.362 0.480", "H 0.536 0.988 -1.477", "H 2.072 1.163 -1.230"], "intermediate 1": ["F 2.039 0.578 -1.374", "Ge 0.964 -0.956 -0.872", "F -0.082 -2.503 -0.178", "Si -1.068 -0.044 -1.743", "O 1.080 2.927 -0.379", "O -1.693 -1.854 1.876", "O 1.386 -0.570 0.877", "O -0.105 1.534 1.797", "H 1.941 -1.923 -1.555", "H -1.912 0.397 -0.604", "H -0.818 1.111 -2.641", "H -1.793 -1.098 -2.498", "H 0.618 2.566 0.408", "H -1.118 -2.110 1.117", "H -1.424 -0.946 2.081", "H 1.120 -1.320 1.433", "H 1.476 2.128 -0.789", "H -1.020 1.341 1.543", "H 0.410 0.741 1.501"], "held point 2": ["F -2.380 0.338 0.192", "Ge -1.404 0.496 1.658", "F -2.534 -0.167 2.844", "Si 0.546 2.871 -0.757", "O -0.739 -2.914 -0.084", "O -0.166 -0.744 1.603", "O 1.174 -1.982 -1.845", "O 1.858 -0.102 0.096", "H -1.116 1.948 1.974", "H 0.993 3.594 -2.028", "H 0.822 4.022 0.212", "H -0.951 3.137 -0.916", "H -1.640 -2.811 -0.428", "H 1.830 -2.680 -1.990", "H 0.655 -0.480 1.060", "H -0.634 -2.186 0.569", "H 0.477 -2.397 -1.280", "H 1.502 0.783 -0.225", "H 1.707 -0.726 -0.654"], "intermediate 2": ["F -0.368 -1.719 2.195", "Ge -0.347 0.053 2.120", "F 0.441 0.384 3.668", "Si -0.066 2.621 -1.331", "O -1.950 -0.390 -1.033", "O 0.824 0.490 0.896", "O 2.030 -1.467 -0.642", "O -0.436 -2.715 -0.545", "H -1.762 0.593 2.128", "H -1.449 2.976 -1.855", "H 0.343 4.001 -0.841", "H 0.680 2.621 -2.655", "H -1.398 -1.192 -0.887", "H 0.453 1.145 0.163", "H 0.482 -2.368 -0.649", "H 1.688 -0.759 -0.048", "H 2.720 -1.915 -0.129", "H -1.322 0.357 -0.975", "H -0.563 -2.716 0.419"], "saddle 1": ["F -0.346 -1.684 2.230", "Ge -0.291 0.092 2.094", "F 0.508 0.453 3.637", "Si 0.031 2.635 -1.252", "O -1.966 -0.449 -1.069", "O 0.832 0.492 0.830", "O 1.916 -1.462 -0.744", "O -0.500 -2.763 -0.451", "H -1.708 0.630 2.136", "H -1.251 2.626 -2.061", "H -0.041 4.030 -0.666", "H 1.039 2.857 -2.360", "H -1.445 -1.260 -0.865", "H 0.465 1.256 0.058", "H 0.405 -2.406 -0.621", "H 1.600 -0.750 -0.134", "H 2.662 -1.876 -0.286", "H -1.326 0.279 -0.992", "H -0.583 -2.699 0.516"], "the products' complex": ["F 0.116 -2.401 -1.224", "Ge -0.957 -0.945 -1.826", "F -1.965 0.560 -2.294", "Si 1.944 -0.353 1.791", "O 0.541 0.072 -1.978", "O -1.676 1.424 1.210", "O 0.441 2.373 -0.389", "O -1.781 -0.923 -0.203", "H -1.501 -1.767 -2.994", "H 1.989 1.018 2.354", "H 2.764 -1.255 2.640", "H 0.545 -0.841 1.772", "H 1.311 -0.454 -1.708", "H -1.370 1.195 2.100", "H -1.731 0.559 0.732", "H 2.492 -0.349 0.414", "H 0.520 1.590 -0.977", "H -1.401 -1.622 0.353", "H -0.281 2.119 0.227"]}, "notes_on_the_results": {"doubts": ["The highest point of the climb is held point 2, and no saddle, so the barrier is only a rough one."]}, "run_times": ["search by a learned potential (OrbMol-v2) plus a model of solvation, 2 runs (11 to 19 atoms): 298 to 1,377 s each on 16 vCPUs (AMD EPYC, Intel Xeon).", "convergence of saddles, with the descents to their ends, by B3LYP-D4 in C-PCM water, in PySCF, 8 runs (19 atoms): 216 to 456 s each on 8 vCPUs (AMD EPYC).", "relaxation of the lowest candidates by B3LYP-D4 in C-PCM water, in PySCF, 5 runs (19 atoms): 59 to 791 s each on 8 vCPUs (AMD EPYC, Intel Xeon).", "vibrations by B3LYP-D4 in C-PCM water, in PySCF, 7 runs (19 atoms): 226 to 439 s each on 16 vCPUs (AMD EPYC, Intel Xeon).", "def2-TZVPD single points in PySCF, in four functionals in SMD water, and in ωB97M-V also in C-PCM and a vacuum, 14 runs (3 to 19 atoms): 18 to 863 s each on 4 vCPUs (AMD EPYC, Intel Xeon).", "search by a learned potential (OrbMol-v2) plus a model of solvation, 4 runs (3 to 8 atoms): 10 to 112 s each on 4 vCPUs (AMD EPYC).", "relaxation of the lowest candidates by B3LYP-D4 in C-PCM water, in PySCF, 5 runs (3 to 11 atoms): 15 to 108 s each on 4 vCPUs (AMD EPYC).", "vibrations by B3LYP-D4 in C-PCM water, in PySCF, 5 runs (3 to 11 atoms): 7 to 101 s each on 4 vCPUs (AMD EPYC)."]}